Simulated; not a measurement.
{"formula": "C17H12N2O4", "space_group": "P-1", "property": "Bader charges", "method": {"name": "r²SCAN+rVV10, with Bader's analysis of the density", "program": "our DFT code", "known_error": "In our tests on over 100 crystals, our DFT code's and VASP's mean charges of an element differed by 0.01 e in the median, and by about 0.3 e at most, in perchlorates, where our DFT code's match a calculation with all the electrons."}, "notes": ["Sites are numbered by element in the order of the structure's list, and are given only where an element's atoms differ by 0.05 e or more.", "A Bader charge is not an oxidation state: in a salt it's usually smaller, and in an alloy it also counts how the atoms share the space.", "Our own script averages the atoms' charges, and gives any maximum of the density on a bond between two like atoms of a non-metal or metalloid to those atoms.", "The remaining notes are on the crystal's structure and ground state.", "In a crystal of molecules, the gap in r²SCAN+rVV10 was typically 35 to 45% narrower than by G₀W₀ in our tests."], "structure": {"cell": {"a": 7.549, "b": 8.032, "c": 12.155, "alpha": 95.17, "beta": 104.26, "gamma": 103.63}, "sites": [["C", "2i", 0.0148, 0.236, 0.0149], ["C", "2i", 0.0292, 0.1718, 0.8218], ["C", "2i", 0.0676, 0.7789, 0.1028], ["C", "2i", 0.1889, 0.2029, 0.0582], ["C", "2i", 0.2043, 0.139, 0.8641], ["C", "2i", 0.2357, 0.884, 0.5627], ["C", "2i", 0.2326, 0.4112, 0.5825], ["C", "2i", 0.2636, 0.7663, 0.1549], ["C", "2i", 0.2726, 0.4758, 0.6969], ["C", "2i", 0.2844, 0.155, 0.9819], ["C", "2i", 0.3227, 0.2625, 0.4251], ["C", "2i", 0.3591, 0.3357, 0.5412], ["C", "2i", 0.3781, 0.8093, 0.5242], ["C", "2i", 0.4344, 0.6049, 0.2647], ["C", "2i", 0.4412, 0.467, 0.7747], ["C", "2i", 0.4521, 0.1898, 0.393], ["C", "2i", 0.4686, 0.6727, 0.3817], ["H", "2i", 0.0348, 0.8406, 0.2698], ["H", "2i", 0.1025, 0.4163, 0.522], ["H", "2i", 0.1205, 0.8884, 0.4897], ["H", "2i", 0.1774, 0.8058, 0.6213], ["H", "2i", 0.1749, 0.5328, 0.7288], ["H", "2i", 0.1929, 0.2651, 0.3633], ["H", "2i", 0.2472, 0.2164, 0.1501], ["H", "2i", 0.2802, 0.1016, 0.8055], ["H", "2i", 0.3035, 0.0143, 0.6111], ["H", "2i", 0.4213, 0.1304, 0.0146], ["H", "2i", 0.429, 0.1302, 0.3052], ["H", "2i", 0.4715, 0.5142, 0.8655], ["O", "2i", 0.028, 0.7289, 0.804], ["O", "2i", 0.2236, 0.6593, 0.9434], ["O", "2i", 0.2646, 0.6115, 0.1887], ["O", "2i", 0.402, 0.8874, 0.1731], ["N", "2i", 0.085, 0.7137, 0.9051], ["N", "2i", 0.3397, 0.7438, 0.4148]], "relaxed_in": "r²SCAN+rVV10", "starting_structure": "a measured one from the Crystallography Open Database"}, "values": {"mean_charges_e": {"C": 0.2, "H": 0.08, "O": -0.84, "N": -0.46}, "charges_of_unlike_sites_e": {"C1": 0.26, "C2": 0.0, "C3": 0.0, "C4": 0.02, "C5": -0.02, "C6": -0.03, "C7": -0.03, "C8": 1.7, "C9": -0.02, "C10": -0.01, "C11": -0.04, "C12": -0.01, "C13": 0.63, "C14": 0.41, "C15": 0.01, "C16": -0.03, "C17": 0.54, "H1": 0.1, "H2": 0.05, "H3": 0.03, "H4": 0.04, "H5": 0.1, "H6": 0.09, "H7": 0.11, "H8": 0.11, "H9": 0.04, "H10": 0.09, "H11": 0.08, "H12": 0.08, "O1": -0.49, "O2": -0.49, "O3": -1.17, "O4": -1.22, "N1": 0.36, "N2": -1.28}, "mean_basin_volumes_Å3": {"C": 9.8, "H": 6.6, "O": 16.1, "N": 11.9}}, "ground_state": {"method": "r²SCAN+rVV10", "program": "our DFT code", "energy_above_hull_meV_per_atom": 322, "magnetic_order": "none"}, "notes_on_the_results": {"notes": ["The basins leave out 2% of the cell, where the density is under 0.001 electrons per bohr³.", "The remaining notes are on the crystal's structure and ground state.", "Its volume ends 5% smaller than in the measured structure from which it began. The calculation leaves out thermal and zero-point expansion."]}, "run_times": {"this_property": ["Our DFT code, r²SCAN+rVV10 single point with Bader charges (70 atoms, 75 k-points): 62 s on 16 vCPUs (Intel Xeon)."]}}